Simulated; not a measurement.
{"formula": "Mg3SeS2", "space_group": "Immm", "property": "point defect", "of": {"defect": "Se vacancy"}, "method": {"name": "r²SCAN supercell at one k-point, searched from several starting structures in PBEsol, corrected for its size, and set against HSE06's band edges", "program": "VASP 6.6.1, with our DFT code for the band edges and the permittivity, and pydefect 0.10.1 for the correction", "known_error": "Seven anion vacancies' levels were 0.6 eV from measured ones on average; formation energies were 0.5 eV off for Schottky and Frenkel pairs, nearly all in halides, and a like calculation of neutral oxygen vacancies was 0.8 eV off."}, "notes": ["Charges from +2 to 0 were calculated, in a supercell of 54 atoms whose images lie 11.2 Å apart. There, at one mean-value k-point, away from Γ, VASP relaxed seven defect structures with PBEsol, and then, with r²SCAN, the best at each charge that the defect held. A relaxation stops, often at its first step in the second functional, once it is predicted to gain under 4 meV more in the first or 8 meV in the second, and that gain is counted. One that runs out of steps may have up to 50 meV left. The size correction (after Kumagai and Oba) uses a static permittivity of 15.5 to 17.0 by axis.", "Aligned by the mean electrostatic potential, HSE06's valence-band top lies 0.37 eV below r²SCAN's, and its conduction-band bottom 0.08 eV below r²SCAN's, whose gap is 2.93 eV with the supercell's settings. Unless it is said below, a deep level stays put while those edges move, so its depth changes by that edge's shift.", "The remaining notes are on the crystal's structure and ground state.", "The gap in r²SCAN is typically 20 to 30% too narrow, by our tests."], "caution": "Some of these results are doubtful; see the notes after them.", "values": {"host_band_gap_eV": 3.22, "stable_charges": [2, 1, 0], "further_charges_may_be_stable": true, "transition_levels": [{"charges": "+2/+1", "above_valence_band_eV": 1.85, "below_conduction_band_eV": 1.38}, {"charges": "+1/0", "above_valence_band_eV": 2.31, "below_conduction_band_eV": 0.91}], "formation_energy_with_fermi_level_at_valence_band_top_eV": {"+2": -2.7, "+1": -0.85, "0": 1.46}, "formation_energy_with_fermi_level_in_mid_gap_eV": 0.52, "growth_for_these_energies": {"favours_the_defect": "most", "chemical_potentials_from_elements_at_0_K_eV": {"Se": -2.95}, "in_equilibrium_with": ["the phases into which the crystal would decompose, in its place", "elemental Mg", "solid MgSe from the Materials Project"]}, "opposite_growth": {"chemical_potentials_from_elements_at_0_K_eV": {"Se": -0.03}, "in_equilibrium_with": ["the phases into which the crystal would decompose, in its place", "solid MgSe from the Materials Project", "solid MgSe₂ from the Materials Project"], "adds_to_formation_energy_eV": 2.91}, "unpaired_electrons": {"+2": 0, "+1": 1, "0": 0}, "capture_of_a_carrier": {"charge_before": 1, "captures": "hole", "zero_phonon_line_eV": 1.85, "relaxation_energy_eV": 0.78, "mean_phonon_energy_meV": 37, "huang_rhys_factor": 21.3, "classical_barrier_to_nonradiative_capture_eV": 0.37, "emission_peak_if_radiative_eV": 1.07, "emission_width_at_300_K_eV": 0.51}}, "structure": {"cell": {"a": 3.74, "b": 5.302, "c": 11.236}, "sites": [["Mg", "2a", 0, 0, 0], ["Mg", "4i", 0, 0, 0.3254], ["Se", "2d", 0.5, 0, 0.5], ["S", "4j", 0.5, 0, 0.1665]], "relaxed_in": "r²SCAN", "starting_structure": "a calculated one from the Alexandria database"}, "ground_state": {"method": "r²SCAN", "program": "our DFT code", "energy_above_hull_meV_per_atom": 15, "magnetic_order": "none"}, "notes_on_the_results": {"notes": ["At a charge of +2, its 6 nearest Mg (at first 2.65 to 2.71 Å away) move about 0.2 Å outwards. At a charge of +1, with one unpaired electron, its 6 nearest Mg (at first 2.65 to 2.71 Å away) move about 0.05 Å outwards. At a charge of 0, its 6 nearest Mg (at first 2.65 to 2.71 Å away) move about 0.1 Å inwards.", "These energies put the crystal 15 meV per atom above its competing phases of other formulas, which is within the functional's error, so it is taken as level with them, which narrows the chemical potentials' range or fixes them.", "At a charge of +1 the defect can capture a hole from the valence-band top, which frees 1.85 eV. The atoms then move, by 2.1 amu^½ Å in mass-weighted distance, and give 0.78 eV to phonons, so the emission peaks at 1.07 eV. Of that relaxation, 0.26 eV is the correction for the cell's size, mostly for the ions' polarisation beyond it. The motion and its forces are only those within the cell. By the forces that set off that motion, the phonons' mean energy is 37 meV, and so the Huang–Rhys factor is 21. That makes the band 0.40 eV wide at half its height in the cold, and 0.51 eV at 300 K. The two states' parabolas cross 0.37 eV up, which is the classical barrier to capture without light. Any error in HSE06's gap passes into these energies. Stiff modes rule the phonons' mean energy, so the Huang–Rhys factor is a lower bound. In our tests in GaN, this method's emission peaks were 0.15 to 0.9 eV too low.", "No run was made at a negative charge, since the search stops where PBEsol shows no level of the defect's own for more electrons, so such a state isn't ruled out.", "With the Fermi level less than 1.35 eV above the valence-band top its energy is below zero, so it would form until it had pushed the Fermi level back.", "HSE06 often makes so wide a gap too narrow, by a few tenths of an eV or, in the widest, by over 2 eV, so levels may lie further from one edge or both than is given, and one just inside the true gap may be missed. The edges' error also passes into the formation energies of charged states, and of those with a shallow or localised carrier."]}, "run_times": {"this_property": ["Our DFT code, r²SCAN single point (6 atoms, 72 k-points): 7 s on 4 vCPUs (AMD EPYC).", "Our DFT code, HSE06 single point with band energies (6 atoms, 72 k-points, bands at 1 k-point): 22 s on 16 vCPUs (AMD EPYC).", "Our DFT code, r²SCAN single point with band energies (6 atoms, 243 k-points, bands at 4 k-points): 10 s on 4 vCPUs (AMD EPYC).", "Our DFT code, r²SCAN DFPT Γ-point phonons, permittivity and Born charges with their ground state (6 atoms, 135 k-points, further k-points of its own for the field's response): 13 s on 16 vCPUs (AMD EPYC).", "pydefect, finite-size charge corrections, 8 runs: 2 to 3 s each on 4 vCPUs (AMD EPYC), summing to 23 s.", "Its runs, timed or not, include those on the perfect crystal, and any on an element, but not those behind its hull of competing phases."]}}